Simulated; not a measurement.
{"formula": "Ag3Au", "space_group": "I4/mmm", "property": "Mössbauer parameters", "of": {"nucleus": "197Au"}, "method": {"name": "r²SCAN", "program": "dft", "known_error": "Those of linear gold(I) were 11 to 38% too small, and those of square-planar gold(III) up to 1.9 mm/s off, most of all where the measured one is near zero."}, "notes": ["Spin–orbit coupling is left out, which can move the gradients at and beside Au. In our tests it moved some heavy elements' by next to nothing, and Bi's in Bi₂Se₃ by over half."], "caution": "Some of these results are doubtful; see the notes after them.", "values": {"sites": {"Au": {"isomer_shift_mm_per_s": null, "quadrupole_splitting_mm_per_s": 0.02}}}, "structure": {"cell": {"a": 4.107, "c": 8.222}, "sites": [["Ag", "2a", 0, 0, 0], ["Ag", "4d", 0, 0.5, 0.25], ["Au", "2b", 0, 0, 0.5]], "relaxed_in": "r²SCAN", "starting_structure": "a calculated one from the Alexandria database"}, "ground_state": {"method": "r²SCAN", "program": "dft", "energy_above_hull_meV_per_atom": 0, "magnetic_order": "none"}, "notes_on_the_results": {"notes": ["The parameters are for atoms at rest. Velocities are for the γ ray of 77.3 keV. The splitting has the sign of eQVzz, for the ground level's tabulated quadrupole moment Q of +547 mb (Stone, IAEA, INDC(NDS)-0833, 2021).", "At Au the isomer shift comes out as +1.44 mm/s.", "At Au, a coarser mesh of k-points changes the quadrupole splitting by 0.02 mm/s.", "So its gradient, in 10²¹ V/m², isn't given as a value: Vzz = +0.21 along c and η = 0.", "By Löwdin's projections in the DFT code, Au's d orbitals hold 9.81 electrons, and dxy + dx²−y² − (dxz + dyz)/2 − dz² is 0.00, with z along the axis of Vzz. These counts move charge from anions to cations, so they compare only between sites with like neighbours, and to about 0.03 electron. A positive imbalance makes Vzz more positive, but uneven p orbitals, which aren't counted, often outweigh it.", "The isomer shift is against a source in Pt, from the density at the nucleus by a straight line that is fitted to the measured shifts of 12 sites. It misses those by nearly a fifth of their range, so the shift isn't given as a value."]}, "run_times": {"this_property": ["r²SCAN single point with electric field gradients (4 atoms, 16,000 k-points): 3.5 min on 4 vCPUs (Intel Xeon).", "r²SCAN single point with electric field gradients on a coarser k-mesh as a check (4 atoms, 5,488 k-points): 58 s on 4 vCPUs (Intel Xeon).", "r²SCAN single point (4 atoms, 3,200 k-points): 15 s on 4 vCPUs (AMD EPYC).", "Together these used 19 vCPU-minutes."]}}